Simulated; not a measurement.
{"material": "P6₄22 TaSi₂(0001) on P6/mmm NdGa₂(0001)", "family": "joints between two conductors", "design": {"substrate": "NdGa2", "film": "TaSi2", "fit": 1}, "method": "One abrupt interface between two stoichiometric slabs in vacuum, at 0 K, with the film strained to the substrate. Indices are on the axes of each space group's standard setting. Each crystal was relaxed beforehand in r²SCAN+rVV10 in VASP. The learned potential PET-MAD ranked its faces and endings, and with D3 chose the arrangement, and but for magnetic metals and some other magnets set the film's thinning and inner displacements and each slab's far face, which DFT holds as they are. r²SCAN+rVV10 in our DFT code (PAW, 480 eV, dipole correction) relaxed up to 6 Å on each side of the interface, and the same atoms of each slab alone, for up to three pairs of endings. The values are those of the pair with the highest work of separation less the cost of its two cuts, which is the potential's less what the bare slabs gain in DFT.", "check_against_measurements": {"summary": "The works were compared with published values for 30 pairs. The 6 pairs of solid elements, whose values rest on estimated surface energies, were 0.27 J/m² off (root mean square), but the 24 of a metal on a carbide, nitride or boride, mostly measured as liquid drops and then raised by 28% (the median by which the solid metals' calculated surface energies exceed their liquids' measured surface tensions), were 1.3 J/m² too high on average, and their differences hardly beat predicting none (1.15 against 1.26 J/m²). The work functions of 41 faces, nearly all of elements, were 0.31 eV off, and 0.11 eV too low on average. Works between other compounds, and the distance, are unchecked. About a fifth of the library was added after this comparison: most of its magnets, ordered alloys and semimetals, every crystal of over 24 atoms, and those with Pr, Nd or a noble gas.", "properties": {"work of separation": {"bar": "missed, with an error in a change of 1.18 J/m², against a bar of 0.45 and 1.44 for predicting no change", "least_change_taken_as_resolved": "1.45 J/m²"}, "contact potential": {"bar": "missed, with an error in a change of 0.41 eV, against a bar of 0.30 and 0.82 for predicting no change", "least_change_taken_as_resolved": "0.45 eV"}}}, "warnings": ["The 4f electrons of Nd are held in the core, as for a trivalent atom, by pslibrary's PAW files with an added f projector that was set by agreement with VASP.", "Nothing tests how far the two crystals would react in time, or whether this interface could be grown. Other faces, endings or oxygen contents can give very different values."], "substrate": {"formula": "NdGa2", "space_group": "P6/mmm", "lattice_lengths_A": [4.232, 4.232, 4.293], "face": "(0001)", "cells_in_the_ending": 1, "outer_planes_before_relaxing": "Nd, Ga₂ at 2.1 Å", "on_the_relaxed_bare_face": "each element's outermost atom lies at a depth of 0.0 Å for Nd and 2.0 Å for Ga", "bare_work_function_eV": 3.58}, "film": {"formula": "TaSi2", "space_group": "P6_422", "lattice_lengths_A": [4.767, 4.767, 6.553], "face": "(0001)", "cells_in_the_ending": 1, "outer_planes_before_relaxing": "TaSi₂, TaSi₂ at 2.2 Å", "on_the_relaxed_bare_face": "each element's outermost atom lies at a depth of 0.0 Å for Si and 0.2 Å for Ta", "note": "The lattice lengths are the unstrained crystal's, and the bare levels the strained film's.", "bare_work_function_eV": 4.39}, "fit": "3 cells of TaSi₂(0001) on 4 of NdGa₂(0001), with [01-10] along [11-20], in 62.0 Å² and 90 atoms; the film is strained by +2.5% and +2.5% in the plane and −0.8% along its normal", "values": {"work_of_separation_J_per_m2": 2.96, "shortest_distance_across_A": 2.78, "contact_potential_eV": 0.81}, "standard_errors": {}, "definitions": {"work_of_separation_J_per_m2": "The energy to part the interface into two relaxed slabs, with the film still strained.", "shortest_distance_across_A": "The shortest distance between an atom of the substrate and one of the film.", "contact_potential_eV": "The film's work function less the substrate's, on the bare faces that join."}, "search": ["the learned potential PET-MAD, with D3's dispersion, relaxed 32 placings of 2 pairs of endings, and has a work of separation of 2.87 J/m² for this one", "NdGa₂ ends, before relaxing and in one cell of its face, in Nd, Ga₂ at 2.1 Å", "TaSi₂ ends, before relaxing and in one cell of its face, in TaSi₂, TaSi₂ at 2.2 Å", "TaSi₂ is chiral, and the search may have laid it in either hand", "the potential has no spin, and was given La in place of Nd"], "other_endings": ["in the same DFT with NdGa₂ ending in Ga₂, Nd at 2.1 Å, which ranks 0.35 J/m² behind: contact potential +0.04 eV and work of separation 2.65 J/m², with a bare work function of 4.36 eV for NdGa₂ and Si–Ga nearest across (its joined cell's furthest atom, of Ga, moved 0.50 Å)"], "bonding": "shortest distance across 2.78 Å (Si–Nd, the film's atom first); contacts within 1.17 times their covalent radii and 0.7 Å of both atoms' shortest: Si–Nd 16.1 per nm² at 2.78–3.46 Å, Ta–Nd 6.4 per nm² at 3.11–3.40 Å", "structure": {"cell_A": [[8.464, 0.0, 0.0], [-4.232, 7.33, 0.0], [0.0, 0.0, 38.4]], "symbols": "Ga Ga Nd Ga Ga Nd Ga Ga Nd Ga Ga Nd Ga Ga Nd Ga Ga Nd Ga Ga Nd Ga Ga Nd Ga Ga Nd Ga Ga Nd Ga Ga Nd Ga Ga Nd Ta Si Si Ta Si Si Ta Si Si Ta Si Si Ta Si Si Ta Si Si Ta Si Si Ta Si Si Ta Si Si Ta Si Si Ta Si Si Ta Si Si Ta Si Si Ta Si Si Ta Si Si Ta Si Si Ta Si Si Ta Si Si", "substrate_atoms": 36, "positions_from_the_learned_potential_A": [[0.0, 2.43, 7.09], [2.12, 1.21, 7.09], [-4.22, 7.33, 9.04], [0.0, 2.44, 11.27], [2.12, 1.22, 11.27], [0.01, 0.01, 13.48], [0.01, 2.45, 15.8], [2.11, 1.23, 15.59], [0.02, 0.02, 17.97], [-2.11, 6.1, 7.09], [0.0, 4.88, 7.09], [-2.11, 3.66, 9.04], [-2.12, 6.11, 11.27], [0.0, 4.89, 11.27], [-2.1, 3.67, 13.48], [-2.12, 6.1, 15.79], [0.01, 4.89, 15.57], [-2.1, 3.63, 17.97], [4.23, 2.43, 7.09], [6.35, 1.21, 7.09], [0.01, 7.33, 9.04], [4.23, 2.44, 11.27], [6.35, 1.22, 11.27], [4.25, 0.01, 13.46], [4.24, 2.44, 15.78], [6.36, 1.23, 15.59], [-0.1, 7.28, 17.83], [2.12, 6.1, 7.09], [4.23, 4.88, 7.09], [2.12, 3.66, 9.04], [2.12, 6.11, 11.27], [4.23, 4.89, 11.27], [2.12, 3.67, 13.46], [2.11, 6.13, 15.78], [4.23, 4.89, 15.58], [2.23, 3.76, 17.83], [3.21, 1.8, 31.19], [0.45, 6.72, 31.3], [1.72, 4.22, 31.31], [3.2, 4.24, 29.13], [1.76, 1.74, 29.12], [4.65, 1.86, 29.13], [1.09, 3.02, 26.98], [2.44, 0.58, 26.97], [3.97, 3.02, 26.98], [3.2, 1.8, 24.81], [0.41, 6.64, 24.8], [1.76, 4.29, 24.8], [3.19, 4.24, 22.61], [1.78, 1.73, 22.65], [4.63, 1.88, 22.65], [1.06, 3.0, 20.61], [2.41, 0.62, 20.36], [3.98, 2.98, 20.34], [-1.03, 4.24, 31.19], [0.45, 1.84, 31.3], [-2.51, 6.66, 31.31], [-1.03, 6.69, 29.13], [5.99, 4.18, 29.12], [0.42, 4.3, 29.13], [-3.15, 5.46, 26.98], [6.67, 3.02, 26.97], [-0.27, 5.46, 26.98], [-1.03, 4.24, 24.81], [0.45, 1.75, 24.85], [-2.44, 6.74, 24.82], [-1.02, 6.68, 22.61], [5.97, 4.22, 22.7], [0.41, 4.33, 22.65], [-3.15, 5.47, 20.59], [-1.71, 3.0, 20.68], [-0.36, 5.35, 20.33], [3.21, 6.69, 31.19], [4.68, 4.28, 31.3], [5.96, 1.77, 31.31], [-1.03, 1.8, 29.13], [1.76, 6.63, 29.12], [-3.81, 6.74, 29.13], [5.32, 0.58, 26.98], [2.44, 5.46, 26.97], [-0.27, 0.57, 26.98], [3.2, 6.69, 24.81], [4.62, 4.19, 24.82], [5.95, 1.85, 24.85], [-1.03, 1.81, 22.78], [1.76, 6.6, 22.65], [-3.8, 6.72, 22.7], [5.35, 0.6, 20.61], [2.54, 5.6, 20.36], [8.11, 0.61, 20.69]], "relaxed_positions_A": [[0.0, 2.43, 7.09], [2.12, 1.21, 7.09], [-4.22, 7.33, 9.04], [0.0, 2.44, 11.27], [2.12, 1.22, 11.27], [-0.0, 0.01, 13.4], [-0.0, 2.45, 15.59], [2.11, 1.24, 15.53], [0.01, -0.03, 17.76], [-2.11, 6.1, 7.09], [0.0, 4.88, 7.09], [-2.11, 3.66, 9.04], [-2.12, 6.11, 11.27], [0.0, 4.89, 11.27], [-2.12, 3.66, 13.4], [-2.12, 6.11, 15.55], [-0.0, 4.89, 15.54], [-2.11, 3.67, 17.76], [4.23, 2.43, 7.09], [6.35, 1.21, 7.09], [0.01, 7.33, 9.04], [4.23, 2.44, 11.27], [6.35, 1.22, 11.27], [4.24, 0.0, 13.38], [4.24, 2.44, 15.52], [6.35, 1.23, 15.6], [-0.13, 7.29, 17.65], [2.12, 6.1, 7.09], [4.23, 4.88, 7.09], [2.12, 3.66, 9.04], [2.12, 6.11, 11.27], [4.23, 4.89, 11.27], [2.11, 3.66, 13.38], [2.11, 6.12, 15.53], [4.23, 4.89, 15.56], [2.22, 3.76, 17.66], [3.21, 1.79, 31.03], [0.46, 6.71, 31.15], [1.73, 4.2, 31.15], [3.21, 4.23, 28.98], [1.76, 1.73, 28.97], [4.66, 1.84, 28.97], [1.09, 3.0, 26.83], [2.45, 0.56, 26.82], [3.97, 3.0, 26.82], [3.21, 1.78, 24.64], [0.43, 6.62, 24.63], [1.76, 4.27, 24.63], [3.22, 4.24, 22.43], [1.79, 1.69, 22.46], [4.64, 1.87, 22.46], [1.07, 2.98, 20.44], [2.45, 0.61, 20.13], [3.95, 2.95, 20.09], [-1.02, 4.23, 31.03], [0.46, 1.82, 31.15], [-2.5, 6.65, 31.15], [-1.02, 6.67, 28.98], [6.0, 4.17, 28.97], [0.43, 4.28, 28.97], [-3.14, 5.45, 26.83], [6.68, 3.01, 26.82], [-0.26, 5.45, 26.82], [-1.02, 4.23, 24.64], [0.47, 1.72, 24.67], [-2.46, 6.72, 24.64], [-1.03, 6.65, 22.43], [5.97, 4.16, 22.48], [0.44, 4.33, 22.46], [-3.14, 5.45, 20.4], [-1.67, 2.96, 20.42], [-0.34, 5.34, 20.08], [3.21, 6.67, 31.03], [4.69, 4.27, 31.15], [5.96, 1.76, 31.15], [-1.02, 1.79, 28.98], [1.76, 6.61, 28.97], [-3.8, 6.73, 28.97], [5.33, 0.56, 26.83], [2.45, 5.45, 26.82], [-0.26, 0.56, 26.82], [3.21, 6.67, 24.64], [4.65, 4.18, 24.64], [5.95, 1.85, 24.66], [-1.02, 1.79, 22.59], [1.74, 6.57, 22.46], [-3.79, 6.74, 22.49], [5.36, 0.58, 20.44], [2.55, 5.57, 20.11], [8.1, 0.61, 20.44]], "largest_force_eV_per_A": 0.048}, "run_times": ["structure search with the learned potential PET-MAD and D3 (90 atoms): 104 s on 16 vCPUs (Intel Xeon).", "r²SCAN+rVV10 relaxation of a slab in our DFT code, 3 runs (54 to 90 atoms): 108 to 387 s each on 16 vCPUs (Intel Xeon).", "r²SCAN+rVV10 single point of a slab in our DFT code, 3 runs (54 to 90 atoms): 40 to 142 s each on 16 vCPUs (Intel Xeon).", "r²SCAN+rVV10 relaxation of a slab in our DFT code, 2 runs (36 atoms): 191 to 295 s each on 16 vCPUs (AMD EPYC, Intel Xeon).", "r²SCAN+rVV10 single point of a slab in our DFT code, 2 runs (36 atoms): 122 to 157 s each on 16 vCPUs (AMD EPYC, Intel Xeon)."]}